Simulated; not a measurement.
{"formula": "SrZnPoO5", "space_group": "C2/c", "property": "electric field gradients and quadrupole couplings", "method": {"name": "r²SCAN", "program": "dft", "known_error": "In our tests on 74 crystals, 83 quadrupole couplings of various elements lay typically 10% from the measured ones, and within 25% four times in five, though small ones can be far off."}, "notes": ["The gradients are for atoms at rest. Vzz is the tensor's principal value of largest size. A coupling is the size of eQVzz/h, for the isotope's tabulated quadrupole moment Q (Stone, IAEA, INDC(NDS)-0833, 2021). A site's number counts its element's sites in the structure's order.", "Spin–orbit coupling is left out, which can move the gradients at and beside Po. In our tests it moved some heavy elements' by next to nothing, and Bi's in Bi₂Se₃ by over half.", "We haven't compared a gradient at Po with measurement, so the known error doesn't cover it.", "The remaining notes are on the crystal's structure and ground state.", "Nearly all the compounds of Po from which the hull is built are copies of like elements' compounds, so a missing competing phase is likelier than usual.", "The gap of an oxide of Zn, Cd, In or tetravalent Sn in r²SCAN is often half the real one."], "values": {"sites": {"Sr": {"Vzz_1e21_V_per_m2": 12.9, "asymmetry": 0.06, "isotope": "87Sr", "quadrupole_coupling_size_MHz": 95.1, "highest_NQR_line_MHz": 15.8}, "Zn": {"Vzz_1e21_V_per_m2": 2.87, "asymmetry": 0.19, "Vzz_axis": "at 73° to its shortest bond (to O)", "isotope": "67Zn", "quadrupole_coupling_size_MHz": 8.47, "highest_NQR_line_MHz": 2.52}, "Po": {"Vzz_1e21_V_per_m2": 27.1, "asymmetry": 0.4}, "O1": {"Vzz_1e21_V_per_m2": 12.9, "asymmetry": 0.59, "isotope": "17O", "quadrupole_coupling_size_MHz": 8.0, "highest_NQR_line_MHz": 2.26}, "O2": {"Vzz_1e21_V_per_m2": 12.3, "asymmetry": 0.28, "isotope": "17O", "quadrupole_coupling_size_MHz": 7.61, "highest_NQR_line_MHz": 2.25}, "O3": {"Vzz_1e21_V_per_m2": 14.2, "asymmetry": 0.24, "isotope": "17O", "quadrupole_coupling_size_MHz": 8.82, "highest_NQR_line_MHz": 2.62}}}, "structure": {"cell": {"a": 6.974, "b": 9.584, "c": 7.723, "beta": 114.16}, "sites": [["Sr", "4e", 0, 0.3353, 0.25], ["Zn", "4e", 0, 0.6915, 0.25], ["Po", "4a", 0, 0, 0], ["O", "4e", 0, 0.0757, 0.25], ["O", "8f", 0.0998, 0.1979, 0.5941], ["O", "8f", 0.1944, 0.4462, 0.9193]], "relaxed_in": "r²SCAN", "starting_structure": "a guess, made by putting other elements into another crystal's structure, with its cell estimated from like compounds, by learned potentials and a fit to DFT's volumes"}, "ground_state": {"method": "r²SCAN", "program": "dft", "energy_above_hull_meV_per_atom": 18, "magnetic_order": "none"}, "run_times": {"this_property": ["r²SCAN single point with electric field gradients (16 atoms, 180 k-points): 10 s on 16 vCPUs (AMD EPYC)."]}}